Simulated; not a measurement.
{"layers_of": "CH3C", "formula": "C2H3", "series": "Only the coverage changes.", "face": "Al₃Ti(110)", "about": "Part of a network of reactions for the thermal atomic layer deposition of Al3Ti on itself. The slab was cut from the crystal at rev-vdW-DF2's lattice (a = 3.833, c = 8.610 Å), and is 8.1 Å thick, with its lowest 57% of atoms held and Al outermost. In rev-vdW-DF2 it had the lowest surface energy of 23 endings of 9 low-index faces that aren't polar, each in its smallest cell, at chemical potentials midway between those of the film's equilibria with its two neighbouring solids. In rev-vdW-DF2's tests of this slab with Cl, CO and an adatom, a finer k-mesh than the energies' moved an energy of adsorption by up to 0.03 eV (1.9%), a wider cell (where the site was the same) by 0.007 eV (0.5%), and more held layers by 0.07 eV (4.5%), where the percentages are of those energies' mean size.", "method": "Plane-wave PAW DFT in our DFT code. rev-vdW-DF2 made the structures and vibrations, from starts that learned potentials proposed, and r²SCAN+rVV10, optB88-vdW and RPBE are single points on those structures. optB88-vdW is close kin to rev-vdW-DF2, so their agreement shows little. RPBE has no dispersion, so it binds large fragments too weakly, to the slab and to each other. A star marks what is adsorbed. Energies are electronic, with no zero-point energy unless they say so. PET-MAD ran with D3 dispersion. The slab is Al66Ti18, with its lowest 48 atoms held, in a cell of 1.40 nm² by 25 Å, with a dipole correction. Its k-mesh is 2×2 shifted for structures and 3×3 shifted for energies, which are extrapolated from a Gaussian smearing of 0.2 eV. Each energy had a search for lower electronic states. rev-vdW-DF2's also tested for a magnet, and the other methods have spin only where it found one. Each layer is the lowest that was found with every copy whole and touching the slab, and with no atom of the slab over about 1.8 Å from its site. It has to repeat with the cell, so an order that doesn't fit is missed. Copies may not come within bonding distance, of about 1.25 single bonds, except by metal, Si or B atoms, or as bare P. Nothing here tests a layer against breaking up, or against a compound of the film.", "known_errors": ["Against 9 binding energies of H, O and small molecules on Ru, Rh and Ir, derived from measurements, the mean absolute error was 0.33 eV (29% of the mean size) in rev-vdW-DF2, 0.49 (43%) in r²SCAN+rVV10, 0.33 (29%) in optB88-vdW and 0.29 (25%) in RPBE. In rev-vdW-DF2, all of them were too strong. RPBE's error is mostly that of NH₃ and two alkanes, which it binds too weakly or not at all. In rev-vdW-DF2, 7 differences between them of over 0.2 eV (0.61 on average) were 25% off, and 100% had the right sign. So rev-vdW-DF2 missed our pass mark (0.2 eV and 25%, with differences under 50% off and 85% right in sign). Trends between faces are barely tested. No measured case had a halogen, a precursor or a large ligand, or was on Mo or a compound.", "Against the 7 densest layers seen in vacuum on Ru and Rh, the mean absolute error was 0.10 of a layer (17% of the mean size) in rev-vdW-DF2, 0.14 (23%) in r²SCAN+rVV10, 0.10 (17%) in optB88-vdW and 0.08 (14%) in RPBE. Ours end where one more molecule binds by under 30 kT, partly at assumed temperatures, and Cl's and Br's were 56% and 31% too dense in rev-vdW-DF2, though slow sticking may limit the measured ones. Against 2 measured falls of binding with coverage on Ru, the mean absolute error was 0.18 eV (41% of the mean size) in rev-vdW-DF2, 0.15 (34%) in r²SCAN+rVV10, 0.18 (40%) in optB88-vdW and 0.07 (16%) in RPBE. So rev-vdW-DF2 met our pass mark (20% in the layers, and 0.2 eV and 50% in the falls). No measured case was of a large ligand, or on Mo or a compound.", "For 42 random fragments and faces, a search twice as long from another seed differed by 0.010 eV a copy on average over 216 counts (4% of their mean change with coverage), and 0.24 at worst, where no atom of the slab had moved by over 0.8 Å. Where one had, it was 0.037 eV a copy on average over 69 counts (11% of their mean change with coverage), and 0.23 at worst.", "In 54 random cases with no spin in the narrower cells, VASP's r²SCAN+rVV10 gave the changes in a copy's mean energy with coverage within 0.011 eV of this program's on average (2.4% of their mean size), and 0.05 eV at worst."], "search": "At each count the learned potential PET-MAD began 80 to 112 relaxations, of ordered and random arrangements and of changes to the lowest. Another learned potential also ranked the lowest, with short anneals. DFT relaxed up to 4 of each count, and a lower one may exist.", "reaction": "2 CH4(g) → CH3C* + 2.5 H2(g)", "how_to_read": "A further copy's energy is the mean for those added since the row before. Structures have z from the clean slab's highest atom, and leave out H. Distances between copies leave out H. Only the last listed copy vibrates, with everything else still, and it needn't be a typical one.", "clean_face_in_rev-vdW-DF2": {"sides_Å": [[10.84, 0.0], [-2.71, 12.91]], "repeats_of_its_smallest_cell": 6, "work_function_eV": 4.3, "highest_atoms_Å": "Ti 2.71 0.00 -1.28; Ti 8.13 0.00 -1.28; Ti 5.42 4.30 -1.28; Ti 0.00 4.30 -1.28; Ti 2.71 8.61 -1.28; Ti 8.13 8.61 -1.28; Al 5.42 0.00 -1.10; Al 0.00 0.00 -1.10; Al 8.13 4.30 -1.10; Al 2.71 4.30 -1.10; Al 5.42 8.61 -1.10; Al 0.00 8.61 -1.10; Al 4.06 2.15 0.00; Al 9.49 2.15 0.00; Al 6.78 6.46 0.00; Al 1.36 6.46 0.00; Al 4.07 10.76 0.00; Al -1.36 10.76 0.00; Al 6.78 2.15 0.00; Al 1.35 2.15 0.00; Al -1.36 6.46 0.00; Al 4.07 6.46 0.00; Al 6.78 10.76 0.00; Al 1.36 10.76 0.00"}, "layers": [{"copies": 1, "per_nm²": 0.7, "each_further_copy_eV": {"rev-vdW-DF2": 1.9, "r²SCAN+rVV10": 2.18, "optB88-vdW": 1.82, "RPBE": 2.59, "range": "0.77 eV, 36% of their mean size (0.36 eV without RPBE)", "signs": "agree"}, "in_rev-vdW-DF2": {"copies_by_their_bonds": {"C to 2 Al and 1 Ti": 1}, "bonds_to_the_slab_Å": {"C–Al": "2.00", "C–Ti": "2.07"}, "mean_bader_charge_e": -1.74, "work_function_eV": 4.21, "largest_move_of_a_slab_atom_Å": 0.2, "the_last_copy's_wavenumbers_cm-1": "134 156 171 341 366 425 969 985 1021 1339 1410 1425 2875 2921 2940", "structure_Å": "C -2.71 7.54 0.71; C -2.71 8.02 2.15"}}, {"copies": 4, "per_nm²": 2.9, "each_further_copy_eV": {"rev-vdW-DF2": 1.96, "r²SCAN+rVV10": 2.24, "optB88-vdW": 1.87, "RPBE": 2.65, "range": "0.78 eV, 36% of their mean size (0.37 eV without RPBE)", "signs": "agree"}, "mean_of_all_copies_eV": {"rev-vdW-DF2": 1.94, "r²SCAN+rVV10": 2.22, "optB88-vdW": 1.86, "RPBE": 2.64}, "in_rev-vdW-DF2": {"copies_by_their_bonds": {"C to 2 Al and 1 Ti": 4}, "bonds_to_the_slab_Å": {"C–Al": "1.98 to 2.00", "C–Ti": "2.08 to 2.12"}, "to_the_nearest_other_copy_Å": "4.93 to 5.54", "mean_bader_charge_e": -1.78, "work_function_eV": 4.08, "largest_move_of_a_slab_atom_Å": 0.25, "the_last_copy's_wavenumbers_cm-1": "133 162 198 332 352 470 976 986 1016 1338 1409 1423 2861 2904 2931", "structure_Å": "C 8.14 7.56 0.73; C 8.14 8.03 2.17; C 5.42 11.88 0.74; C 5.42 12.40 2.18; C 2.70 7.52 0.74; C 2.70 8.03 2.17; C 2.71 1.17 0.74; C 2.71 0.62 2.16"}}, {"copies": 6, "per_nm²": 4.3, "each_further_copy_eV": {"rev-vdW-DF2": 2.1, "r²SCAN+rVV10": 2.34, "optB88-vdW": 2.04, "RPBE": 2.81, "range": "0.77 eV, 33% of their mean size (0.30 eV without RPBE)", "signs": "agree"}, "mean_of_all_copies_eV": {"rev-vdW-DF2": 2.0, "r²SCAN+rVV10": 2.26, "optB88-vdW": 1.92, "RPBE": 2.69}, "in_rev-vdW-DF2": {"copies_by_their_bonds": {"C to 2 Al and 1 Ti": 6}, "bonds_to_the_slab_Å": {"C–Al": "1.96 to 1.98", "C–Ti": "2.11"}, "to_the_nearest_other_copy_Å": "3.72", "mean_bader_charge_e": -1.79, "work_function_eV": 4.02, "largest_move_of_a_slab_atom_Å": 0.19, "the_last_copy's_wavenumbers_cm-1": "129 163 181 331 365 466 970 990 1036 1337 1405 1420 2855 2893 2933", "structure_Å": "C 2.60 7.60 0.76; C 2.50 8.11 2.19; C -0.11 3.30 0.76; C -0.20 3.80 2.20; C 5.31 11.91 0.76; C 5.22 12.41 2.20; C 5.53 5.31 0.76; C 5.62 4.81 2.20; C 2.82 1.00 0.76; C 2.91 0.50 2.20; C 8.24 9.62 0.76; C 8.34 9.12 2.20"}}, {"copies": 7, "per_nm²": 5.0, "each_further_copy_eV": {"rev-vdW-DF2": 2.43, "r²SCAN+rVV10": 2.71, "optB88-vdW": 2.42, "RPBE": 3.54, "range": "1.12 eV, 40% of their mean size (0.29 eV without RPBE)", "signs": "agree"}, "mean_of_all_copies_eV": {"rev-vdW-DF2": 2.06, "r²SCAN+rVV10": 2.32, "optB88-vdW": 1.99, "RPBE": 2.82}, "in_rev-vdW-DF2": {"copies_by_their_bonds": {"C to 2 Al and 1 Ti": 5, "C to 3 Al and 1 Ti": 2}, "bonds_to_the_slab_Å": {"C–Al": "1.97 to 2.17", "C–Ti": "2.07 to 2.12"}, "to_the_nearest_other_copy_Å": "3.12 to 4.86", "work_function_eV": 3.84, "largest_move_of_a_slab_atom_Å": 0.23, "the_last_copy_is_bonded": "C to 3 Al and 1 Ti", "the_last_copy's_wavenumbers_cm-1": "140 175 195 333 393 411 982 992 997 1353 1406 1413 2833 2860 2965", "structure_Å": "C 0.00 3.29 0.77; C 0.00 3.60 2.28; C 5.43 11.92 0.76; C 5.44 12.42 2.19; C 2.72 7.58 0.76; C 2.74 8.07 2.20; C 8.12 7.58 0.76; C 8.11 8.07 2.20; C -0.01 11.92 0.76; C -0.02 12.42 2.20; C 6.98 4.25 0.29; C 7.26 4.30 1.80; C 3.86 4.25 0.29; C 3.59 4.30 1.80"}}, {"copies": 8, "per_nm²": 5.7, "mean_of_all_copies_eV": {"rev-vdW-DF2": 2.09, "r²SCAN+rVV10": 2.35, "optB88-vdW": 2.01, "RPBE": 2.85}, "in_rev-vdW-DF2": {"copies_by_their_bonds": {"C to 2 Al and 1 Ti": 6, "C to 3 Al and 1 Ti": 2}, "bonds_to_the_slab_Å": {"C–Al": "1.97 to 2.13", "C–Ti": "2.01 to 2.12"}, "to_the_nearest_other_copy_Å": "2.89 to 4.22", "work_function_eV": 3.8, "largest_move_of_a_slab_atom_Å": 1.05, "the_last_copy_is_bonded": "C to 3 Al and 1 Ti", "the_last_copy's_wavenumbers_cm-1": "160 172 188 325 393 433 977 997 998 1349 1409 1416 2833 2860 2961", "structure_Å": "C -0.23 12.01 0.76; C -0.38 12.48 2.20; C 5.65 12.01 0.76; C 5.79 12.48 2.20; C 2.71 10.02 1.21; C 2.72 10.23 2.72; C 2.71 7.13 1.16; C 2.71 6.94 2.67; C 0.00 3.31 0.76; C -0.02 3.80 2.20; C 5.43 3.27 0.77; C 5.45 3.76 2.20; C 6.54 8.55 0.27; C 6.25 8.57 1.79; C -1.12 8.55 0.27; C -0.83 8.58 1.79"}}, {"copies": 10, "per_nm²": 7.1, "mean_of_all_copies_eV": {"rev-vdW-DF2": 2.17, "r²SCAN+rVV10": 2.4, "optB88-vdW": 2.09, "RPBE": 2.99}, "in_rev-vdW-DF2": {"copies_by_their_bonds": {"C to 2 Al and 1 Ti": 5, "C to 3 Al and 1 Ti": 3, "C to 3 Al": 2}, "bonds_to_the_slab_Å": {"C–Al": "1.93 to 2.20", "C–Ti": "2.02 to 2.12"}, "to_the_nearest_other_copy_Å": "2.83 to 3.41", "work_function_eV": 3.7, "largest_move_of_a_slab_atom_Å": 0.96, "the_last_copy_is_bonded": "C to 3 Al", "the_last_copy's_wavenumbers_cm-1": "209 219 304 384 411 498 973 1010 1090 1339 1409 1429 2878 2938 2958", "structure_Å": "C 0.22 12.07 0.73; C 0.60 12.58 2.12; C 9.60 4.15 0.31; C 9.47 4.09 1.84; C 2.64 5.48 0.81; C 2.39 4.63 2.04; C 5.43 3.32 0.72; C 5.56 3.80 2.16; C 4.24 8.61 0.26; C 4.52 8.69 1.78; C 8.11 7.14 1.10; C 8.00 6.94 2.61; C 1.17 8.66 0.24; C 0.93 8.71 1.77; C 5.22 12.05 0.73; C 4.84 12.56 2.12; C 8.14 9.97 1.19; C 8.17 10.02 2.71; C 0.05 1.06 0.67; C 0.04 0.35 1.99"}}, {"copies": 12, "per_nm²": 8.6, "mean_of_all_copies_eV": {"rev-vdW-DF2": 2.42, "r²SCAN+rVV10": 2.65, "optB88-vdW": 2.34, "RPBE": 3.27}, "in_rev-vdW-DF2": {"copies_by_their_bonds": {"C to 2 Al and 1 Ti": 6, "C to 3 Al and 1 Ti": 3, "C to 3 Al": 2, "C to 2 Al": 1}, "bonds_to_the_slab_Å": {"C–Al": "1.89 to 2.24", "C–Ti": "2.00 to 2.16"}, "to_the_nearest_other_copy_Å": "2.74 to 3.30", "work_function_eV": 3.63, "largest_move_of_a_slab_atom_Å": 1.0, "the_last_copy_is_bonded": "C to 2 Al", "the_last_copy's_wavenumbers_cm-1": "135 193 250 336 378 514 897 998 1109 1327 1400 1419 2875 2909 2940", "structure_Å": "C 5.20 5.13 0.68; C 5.15 5.05 2.20; C 2.64 1.51 1.04; C 2.72 1.65 2.56; C 5.12 11.91 0.71; C 4.78 12.35 2.12; C 9.39 4.19 0.30; C 9.07 3.99 1.80; C 2.02 5.17 0.45; C 1.65 4.75 1.88; C 0.19 11.70 1.14; C 0.31 11.52 2.65; C 8.05 7.18 1.17; C 8.00 6.98 2.68; C 10.42 0.78 0.43; C 10.56 0.29 1.85; C 4.15 8.35 0.27; C 4.46 8.54 1.77; C 1.09 8.59 0.20; C 0.94 8.41 1.72; C 8.05 9.92 1.23; C 8.07 10.03 2.75; C 5.79 2.16 1.61; C 5.96 2.10 3.09"}}], "denser_layers": "With 13 copies DFT's relaxations left no such layer: two copies came within bonding distance (4 starts); one of the slab's atoms left its site (1 start). So the last row is where the search ended, and a real layer may saturate before or after it.", "lower_structures": ["In rev-vdW-DF2, with 12 in the cell, a start in which two copies came within bonding distance ended 1.40 eV a cell lower, so that layer is at best metastable."], "whether_the_methods_agree_on_further_copies": {"margin_eV": 0.05, "on_each_member's_sign": {"agree": 4, "disagree": 0}, "on_each_pair's_order": {"agree": 6, "disagree": 0}}, "doubts": ["Some of these results are doubtful; see the notes after them."], "notes_on_the_results": {"doubts": ["With 8, 10, 12 in the cell, atoms of the slab move by up to 1.1 Å, which the listed structures don't show. So those energies include a lifting of atoms or a rebuilding of the face, which wasn't searched for itself. They can lie several eV a cell above the lowest, so no further copy's energy is listed between such a row and the next."]}, "run_times": ["a search for a fragment's layers with the learned potential PET-MAD (154 atoms): 4,589 s on 16 vCPUs (AMD EPYC).", "anneals by molecular dynamics, and relaxations with a learned potential, and not DFT, 9 runs (89 to 154 atoms): 99 to 124 s each on one shared H100.", "relaxations with a learned potential, and not DFT, 9 runs (89 to 154 atoms): 1 to 5 s each on one shared H100.", "rev-vdW-DF2 relaxation of a slab in our DFT code, 35 runs (84 to 154 atoms): 22 to 786 s each on 16 vCPUs (AMD EPYC, Intel Xeon).", "rev-vdW-DF2 single point on a slab in our DFT code, with a search for lower electronic states, 9 runs (84 to 144 atoms): 16 to 831 s each on 16 vCPUs (AMD EPYC, Intel Xeon).", "r²SCAN+rVV10 single point on a slab in our DFT code, with a search for lower electronic states, 8 runs (84 to 144 atoms): 87 to 232 s each on 16 vCPUs (AMD EPYC).", "optB88-vdW single point on a slab in our DFT code, with a search for lower electronic states, 8 runs (84 to 144 atoms): 23 to 77 s each on 16 vCPUs (AMD EPYC).", "RPBE single point on a slab in our DFT code, with a search for lower electronic states, 8 runs (84 to 144 atoms): 21 to 54 s each on 16 vCPUs (AMD EPYC).", "rev-vdW-DF2 force constants of an adsorbate by finite differences in our DFT code, 7 runs (89 to 144 atoms): 464 to 831 s each on 16 vCPUs (AMD EPYC)."]}